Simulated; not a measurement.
{"formula": "In3GaN4", "space_group": "Cm", "property": "point defect", "of": {"defect": "Mg on Ga's site"}, "method": {"name": "r²SCAN supercell at one k-point, searched from several starting structures in PBEsol, relaxed in VASP, given its energies by single points in our DFT code, corrected for its size, and set against HSE06's band edges, with VASP's changes of energy in a larger supercell of 144 atoms", "program": "VASP 6.6.1 for the supercells' structures, with our DFT code for their energies, our DFT code for the band edges and the permittivity, and pydefect 0.10.1 for the correction", "known_error": "Twenty-four acceptors' levels were 0.26 eV from measured ones on average, and mostly too deep; formation energies were 0.5 eV off for Schottky and Frenkel pairs, nearly all in halides, and a like calculation of neutral oxygen vacancies was 0.8 eV off; those tests had no larger supercell, with which 21 acceptors' error fell from 0.22 to 0.16 eV. All those tests but the oxygen vacancies' had VASP's energies for the supercells, and not our DFT code's. The cells weren't relaxed again in our DFT code, which would usually change the energies only slightly."}, "notes": ["Charges from +1 to −1 were calculated, in a supercell of 72 atoms whose images lie 10.3 Å apart. There, at one mean-value k-point, away from Γ, VASP relaxed 13 defect structures with PBEsol, and then, with r²SCAN, the best at each charge that the defect held. A relaxation stops, often at its first step in the second functional, once it is predicted to gain under 4 meV more in the first or 8 meV in the second, and that gain is counted. One that runs out of steps may have up to 50 meV left. The size correction (after Kumagai and Oba) uses a static permittivity of 11.9 to 13.2 by axis, from our DFT code's perturbation theory with r²SCAN. That functional gives this crystal a direct gap of only 0.33 eV, so the permittivity is a rough one, from a coarse k-mesh that avoids the points of high symmetry.", "Only the nearest neighbours are listed, so longer bonds may be left out."], "caution": "Some of these results are doubtful; see the notes after them.", "structure": {"cell": {"a": 12.681, "b": 3.449, "c": 5.992, "beta": 117.93}, "sites": [["In", "2a", 0, 0, 0], ["In", "2a", 0.2441, 0, 0.9068], ["In", "2a", 0.4888, 0, 0.4893], ["Ga", "2a", 0.7457, 0, 0.4176], ["N", "2a", 0.1947, 0, 0.2137], ["N", "2a", 0.4337, 0, 0.0975], ["N", "2a", 0.6827, 0, 0.6624], ["N", "2a", 0.9213, 0, 0.5933]], "relaxed_in": "r²SCAN", "starting_structure": "an ordered model of a disordered alloy, made by putting other elements into a structure from the Materials Project or the Crystallography Open Database and relaxing it with the learned potential PET-OMat"}, "values": {"host_band_gap_eV": 1.01, "stable_charges": [0, -1], "transition_levels": [{"charges": "0/-1", "above_valence_band_eV": 0.06, "below_conduction_band_eV": 0.95, "kind": "shallow acceptor"}], "formation_energy_with_fermi_level_at_valence_band_top_eV": {"0": 1.35, "-1": 1.41}, "formation_energy_with_fermi_level_in_mid_gap_eV": 0.9, "growth_for_these_energies": {"chemical_potentials_from_elements_at_0_K_eV": {"Mg": -1.4, "Ga": -1.11}, "in_equilibrium_with": ["the phases into which the crystal would decompose, in its place", "elemental In", "solid GaN from the Materials Project", "solid Mg₃N₂ from the Materials Project"]}}, "ground_state": {"method": "r²SCAN", "program": "our DFT code", "energy_above_hull_meV_per_atom": 47, "magnetic_order": "none"}, "notes_on_the_results": {"notes": ["Aligned by the mean electrostatic potential, HSE06's valence-band top lies 0.49 eV below r²SCAN's, and its conduction-band bottom 0.18 eV above r²SCAN's, whose gap is 0.34 eV with the supercell's settings. Unless it is said below, a deep level stays put while those edges move, so its depth changes by that edge's shift.", "The formation energies and levels are from single points in our DFT code with r²SCAN, at the same k-point, on the structures that VASP relaxed: the perfect cell's and the defect's at charges of +1, 0 and −1. The elements' energies are our DFT code's too, as the chemical potentials are. The structures, the spins, the orbitals that decide which states count, the band masses and the changes in the larger supercell are VASP's. So are r²SCAN's own gap and band edges above.", "With r²SCAN, VASP also relaxed the states that are stable or nearly so in a larger supercell, of 144 atoms whose images lie 13.2 Å apart, and corrected them likewise. That changed their energies by −0.03 eV at −1. The results include those changes, while the structures and any other state's energy are the first cell's. Counting from the valence-band top, the first cell alone gave (0/−1) shallow, about 0.058 eV from the valence-band top by a hydrogen-like model.", "The level (0/−1) is shallow: no deeper state of its hole was found by a search that began in PBEsol, and a hydrogen-like model with a calculated band mass of 0.66 free-electron masses binds it by roughly 0.058 eV.", "At a charge of −1, it has 4 N at 2.07 to 2.14 Å, where Ga had 4 N at 1.97 to 2.04 Å.", "By these energies the crystal can't form from N₂ at 1000 K and 1 bar (−1.03 eV for N), so, of the growths that its competing phases allow, the one that needs the least of that gas is taken, whether or not it is the best. These energies put the crystal 47 meV per atom above its competing phases of other formulas, so it is taken as level with them, which narrows the chemical potentials' range or fixes them.", "With the Fermi level at the valence-band top, the formation energy is 2.90 eV at a charge of +1. By these runs that charge is never stable, and in a larger cell the defect may not keep it.", "The remaining notes are on the crystal's structure and ground state.", "Another structure of this formula, one from the Materials Project in space group P6_3mc, lies 26 meV per atom below the crystal.", "In r²SCAN, a gap as narrow as this crystal's is often half the real one, or less."]}, "run_times": {"this_property": ["Our DFT code, r²SCAN single point, 5 runs: from 6 s (8 atoms, 80 k-points) to 2.4 min (72 atoms, 1 k-point, spin-polarised) on 4 vCPUs (Intel Xeon), summing to 5.1 min.", "Our DFT code, HSE06 single point with band energies (8 atoms, 135 k-points, bands at 1 k-point): 65 s on 16 vCPUs (AMD EPYC).", "Our DFT code, r²SCAN single point with band energies (8 atoms, 225 k-points, bands at 4 k-points): 16 s on 4 vCPUs (Intel Xeon).", "Our DFT code, r²SCAN DFPT permittivity and Born charges with their ground state (8 atoms, 80 k-points): 64 s on 16 vCPUs (AMD EPYC).", "Our DFT code, r²SCAN DFPT Γ-point phonons with their ground state (8 atoms, 80 k-points): 5.4 min on 16 vCPUs (AMD EPYC).", "pydefect, finite-size charge corrections, 15 runs: 2 to 4 s each on 4 vCPUs, summing to 40 s.", "Its runs, timed or not, include those on the perfect crystal, and any on an element, but not those behind its hull of competing phases."]}}